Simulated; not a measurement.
{"formula": "LiVSi2O6", "space_group": "C2/c", "property": "barrier to an ion's migration", "of": {"ion": "Li", "charge": 1, "mechanism": "interstitial", "path": "the easiest"}, "method": {"name": "HSE06 in a supercell, on paths from nudged elastic bands in the learned potential PET-OMat", "program": "The DFT code, with UPET 0.3.1 and ASE 3.30 for the paths", "known_error": "In our tests on 21 barriers of charged defects in insulators, nearly all of them vacancies, HSE06 missed the measured one by 0.16 eV on average and was too low in 17, where r²SCAN missed by 0.13 eV; none of those tests was on a magnet."}, "notes": ["The barrier is the least energy, above the lowest form of one isolated interstitial, at which the hops that were found join into an endless path. The energy to make the interstitial, its binding to other defects, and zero-point motion are left out.", "The potential's own figures and the hops' lengths come from structures that the learned potential PET-OMat relaxed and DFT didn't. The potential was trained on PBE, and has no notion of charge.", "HSE06 samples the supercell's whole zone with one special k-point.", "The search follows a limited number of forms and hops, and can miss a lower path.", "Fixed settings of the search for hops, unless a run says otherwise: BFGS relaxes the defect's forms to 0.015 eV/Å or for 150 steps, whichever comes first. Each hop is first relaxed halfway along, in up to 5 of the roomiest ways past the atoms in between. Only hops that may bear on a barrier, and a few more, get a band, by one of those ways. Another way gets one only if its middle lies below that band's top, so a lower way can be missed. A band starts with 5 to 9 images between its ends, and has springs of 1 eV/Å² and the improved tangent. FIRE moves it to 0.3 eV/Å or for 25 steps, and then, with its top image climbing and looser limits for the others, to 0.04 eV/Å or for 80 steps. A band that passes a resting place is split there. A top image that hasn't settled is then moved on its own, by BFGS. A hop is given up if its ends relax to other places, if over 0.12 eV/Å is left on its top image, or if an atom jumps over 2.2 Å between images. In a larger cell BFGS relaxes each form and saddle to 0.01 eV/Å or for 110 steps, with a saddle kept from moving along its unstable mode, or along its band if none is found. It counts as lost there if its fastest atom's distance to one of its 4 nearest neighbours changes by over 0.3 Å. Any band still running 120 minutes into the search is stopped, and so is any relaxation at 180 minutes.", "Fixed settings of the denser bands in PET-OMat: up to 12 hops that still have no saddle, and may decide the easiest path or the barrier that was asked for, get such bands from two starts, and keep the lower. Those have 7 to 35 images between their ends, whatever number the run has set, and springs of 5 eV/Å². FIRE moves them whole for up to 250 steps, and only then do their top images climb, by BFGS. They are given up 220 minutes into the search, and in this potential the search's other two limits on time are 180 minutes longer than usual.", "Fixed settings of DFT's correction of a hop: it takes up to 10 quasi-Newton steps, which start from the potential's force constants and move no atom over 0.2 Å. They end once the next is predicted to change the energy by under 0.02 eV, or 0.06 after the last that is allowed, and that change is added. A saddle whose first forces reach 0.15 eV/Å (rms) is also tested by a step off it, if any step is left. HSE06 takes its own such steps after the semilocal functional's, from that one's geometry and force constants wherever it has settled the cell.", "The remaining notes are on the crystal's structure and ground state.", "In our tests on oxides, the gap in r²SCAN with a U missed measured ones by 0.5 eV on average, and was about as often too wide as too narrow.", "r²SCAN+U can choose the wrong magnetic order, or give one to a crystal that really has none."], "caution": "Some of these results are doubtful; see the notes after them.", "structure": {"cell": {"a": 9.647, "b": 8.597, "c": 5.32, "beta": 109.63}, "sites": [["Li", "4e", 0, 0.2402, 0.25], ["V", "4e", 0, 0.5933, 0.25], ["Si", "8f", 0.2025, 0.0909, 0.7289], ["O", "8f", 0.1176, 0.4122, 0.1581], ["O", "8f", 0.1288, 0.2597, 0.6675], ["O", "8f", 0.1444, 0.0007, 0.4425]], "relaxed_in": "r²SCAN+U (U = 1 eV on V)", "starting_structure": "a measured one from the Crystallography Open Database"}, "values": {"barrier_eV": 0.59, "path_crosses_the_crystal": "along c", "hops_calculated_in_DFT": [{"between": "two like forms of the interstitial", "atoms_move_by_Å": [4.9, 1.31, 1.26], "saddle_above_the_lowest_form_eV": 0.59}, {"between": "two like forms of the interstitial", "atoms_move_by_Å": [3.12, 1.26, 1.26], "saddle_above_the_lowest_form_eV": 0.77}], "neighbours_of_the_ion_that_moves_farthest": {"at_the_limiting_saddle": "4 O at 1.79 to 1.84 Å and 2 Si at 2.20 Å", "nearest_other_atom_there": "V at 2.58 Å", "nearest_O_there_had_they_not_moved": "1.71 to 1.93 Å"}, "by_the_learned_potential_alone": {"barrier_without_size_correction_eV": 0.81, "energies_along_the_limiting_hop_without_size_correction_eV": [0.0, 0.07, 0.23, 0.59, 0.8, 0.81, 0.81, 0.61, 0.25, 0.07, 0.0], "limiting_hop_bows_by_Å": 0.7}}, "ground_state": {"method": "r²SCAN+U", "program": "dft", "energy_above_hull_meV_per_atom": 0, "magnetic_order": "antiferromagnetic"}, "notes_on_the_results": {"notes": ["The supercell has 60 atoms and repeats every 8.6 Å, with the crystal's lattice held. The interstitial is made by adding Li⁺, against a uniform background charge, so no polaron goes with it. The lattice is r²SCAN+U's, and HSE06's own could give another barrier. The potential has no notion of charge, so its own energies may be those of another charge.", "As the potential relaxes it in this supercell, without DFT, the interstitial is a pair of Li atoms 2.47 Å apart, in place of one on a site of Li.", "The barrier isn't corrected for the strain between the defect and its periodic copies, which is often worth 0.1 eV. The potential's correction, from a cell of 300 atoms (15.1 Å), wasn't applied, since the potential misses HSE06's energy for a form or saddle here by over 0.2 eV. With the larger cell's energies, the potential's own barrier would go from 0.81 to 0.68 eV. No elastic band was run there, and its forms and saddles were only relaxed again, so one of them may have turned into another.", "For comparison, r²SCAN+U by the DFT code puts the limiting saddle 0.68 eV above the same form of the interstitial, in the same supercell, where HSE06 has 0.59.", "The supercell's net moment is 0.0 μB with the interstitial at rest, and 0.0 at the saddle. Each was started from one pattern of spins, and other states of the spins or orbitals, which weren't searched, could shift the barrier.", "On the interstitial as r²SCAN+U had relaxed it, HSE06 found forces of 0.11 eV/Å (rms), and took 1 step, which moved atoms by up to 0.06 Å. On the saddle as r²SCAN+U had relaxed it, HSE06 found forces of 0.14 eV/Å (rms), and took 1 step, which moved atoms by up to 0.03 Å.", "Of 7 candidate hops, the potential has a finished band for 4. The search dropped 1 of the 7 beforehand, for lying over about 5 eV halfway or for sliding to another resting place. With no correction for the cell's size, it has the limiting hop's top at 0.81 eV. The lowest hops that this calculation left to the potential are one in which 3 atoms move, but not in step, by 4.08, 1.26 and 1.26 Å, with its top at 1.22 eV; one in which 3 atoms move together, by 4.32, 1.31 and 1.26 Å, at 1.22 eV. Those with no finished band include one in which 3 atoms move, by 5.83, 1.31 and 1.26 Å, whose roughly relaxed middle lies at 2.17 eV.", "HSE06's barrier was sought only for the easiest path. In the semilocal functional, the easiest path takes 0.54 eV, and joining hops into one network in all three directions takes 0.89 eV, by a calculation that rests partly on structures which only the potential relaxed.", "To the potential this lattice is squeezed, with a mean pressure of 5.3 GPa, which can shift its own values. PET-OMat learned the oxides and fluorides of V with a Hubbard U. PET-OMat takes no spins as input, and learned mostly from parallel ones.", "In the supercell the potential has 0.81 eV for the saddle that limits its own easiest path, and on the same structures, with no atom moved, a second potential, MACE-MPA-0, has 0.74 eV."]}, "run_times": {"this_property": ["HSE06 single point, 8 runs (spin-polarised): from 36 s (20 atoms, 30 k-points) to 78 s (61 atoms, 1 k-point, charged cell) on 16 vCPUs (AMD EPYC), summing to 8.6 min.", "r²SCAN+U single point, 10 runs (spin-polarised): from 19 s (20 atoms, 30 k-points) to 70 s (61 atoms, 1 k-point, charged cell) on 4 vCPUs, summing to 6.2 min.", "The learned potential PET-OMat, relaxations and nudged elastic bands for an interstitial's hops, then single points of the smaller cell in MACE-MPA-0 (61 atoms, at least 4 paths, minima and saddles relaxed again with 301 atoms): 8.2 min on 16 vCPUs (Intel Xeon).", "The learned potential PET-OMat, finite-difference Hessian to precondition DFT's steps, 3 runs (61 atoms): 30 to 46 s each on 4 vCPUs, summing to 1.8 min.", "Together these used 5.0 vCPU-hours."]}}